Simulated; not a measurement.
{"formula": "RbCd(NO2)3", "space_group": "R3", "property": "piezoelectric response", "method": {"name": "r²SCAN, from the Berry phases and stresses of strained cells, the Born charges and the vibrations at Γ, at 0 K", "program": "dft", "known_error": "In our tests of r²SCAN on three crystals like wurtzite, d₃₃ was 2 to 20% from the measured one, and a soft crystal's coefficients, or those whose electrons' and atoms' parts largely cancel, can be much further off."}, "notes": ["The coefficients are the independent ones of one domain, in Voigt's notation, with x along a and y in the plane of a and b. e is for a held strain, and d for a free crystal. Both change sign in the inverted crystal.", "The remaining notes are on the crystal's structure and ground state.", "The gap in r²SCAN is typically 20 to 30% too narrow, by our tests."], "caution": "Some of these results are doubtful; see the notes after them.", "values": {"largest_longitudinal_e_C_per_m2": 0.19, "largest_longitudinal_d_pC_per_N": 6.5, "largest_shear_d_pC_per_N": 12.7, "size_of_hydrostatic_d_pC_per_N": 1.0, "largest_longitudinal_g_mV_m_per_N": 111, "largest_thickness_coupling_k2_percent": 1.1, "largest_shear_thickness_coupling_k2_percent": 3.0, "largest_clamped_film_e31f_C_per_m2": 0.24, "largest_harvesting_figure_GPa": 0.98, "e_C_per_m2": {"e11": 0.16, "e14": 0.02, "e15": -0.06, "e22": 0.03, "e31": -0.05, "e33": -0.01}, "d_pC_per_N": {"d11": 6.2, "d14": -2.0, "d15": -2.4, "d22": 0.8, "d31": -0.9, "d33": 0.8}, "elastic_constants_GPa": {"C11": 54.2, "C12": 27.2, "C13": 27.5, "C33": 49.5, "C44": 19.7, "C14": 5.1, "C15": -0.4}}, "structure": {"cell": {"a": 7.627, "c": 9.189}, "sites": [["Rb", "3a", 0, 0, 0], ["Cd", "3a", 0, 0, 0.4649], ["N", "9b", 0.1719, 0.3877, 0.3082], ["O", "9b", 0.0032, 0.2339, 0.2833], ["O", "9b", 0.1091, 0.7329, 0.4137]], "relaxed_in": "r²SCAN", "starting_structure": "a measured one from the Crystallography Open Database"}, "ground_state": {"method": "r²SCAN", "program": "dft", "energy_above_hull_meV_per_atom": 98, "magnetic_order": "none"}, "notes_on_the_results": {"notes": ["The longitudinal e is largest in size along (x, y, z) = (0.54, 0.79, 0.29), at −0.19 C/m². Of that, +0.15 comes from the electrons with the atoms held, and −0.34 from the atoms' shifts.", "A plate's most nearly longitudinal thickness vibration has a coupling k² of up to 1.1%, with the plate's normal along (x, y, z) = (0.50, 0.83, 0.24). Along it, the static permittivity with the cell held is 6.4, and the stiffness against stretching is 56 GPa. A shear thickness vibration's k² is up to 3.0%, with the normal along (x, y, z) = (0.84, 0.53, 0.11). Its motion is along (x, y, z) = (−0.53, 0.85, 0.00), with an e of 0.15 C/m² in size and a stiffness at zero field of 12.4 GPa. The static permittivity along that normal is 6.4.", "In a film that its substrate holds in the plane, the transverse coefficient e₃₁,f, which is the charge on its faces for a stretch in the plane, is up to 0.24 C/m² in size, with the film's normal along (x, y, z) = (0.54, 0.84, 0.07). With that normal, e₃₁,f is +0.24 C/m² for a stretch along (x, y, z) = (0.84, −0.54, −0.05), against +0.09 for one across that. Of the +0.24, −0.27 comes from the electrons with the atoms held, and +0.51 from the atoms' shifts. The harvesting figure e₃₁,f²/ε is up to 0.98 GPa, with the normal along (x, y, z) = (0.54, 0.84, 0.07), where the film's relative permittivity is 6.5.", "In size, the largest longitudinal d is 6.5 pC/N, along (x, y, z) = (0.53, 0.83, 0.16). The largest voltage coefficient g of a plate with electrodes on its faces, which is d over the free crystal's permittivity, both along its normal, is 111 mV m/N, along (x, y, z) = (0.53, 0.83, 0.18). The largest shear coefficient of any cut is 12.7 pC/N in size, with the field along (x, y, z) = (0.89, 0.46, 0.07), and the shear in a plane that contains the field. The hydrostatic coefficient, which is the polarisation that an equal pressure on all sides gives, is 1.0 pC/N in size. For a field along the polar axis, in whichever sense gives the larger result, the least of the three principal strain coefficients is −0.8 pC/N. That is no further from zero than its error of 0.8 pC/N, so its sign isn't settled.", "The remaining notes are on the crystal's structure and ground state.", "Learned potentials relaxed some other structures of this formula and put them higher, and DFT didn't calculate them, so one may still be lower."]}, "run_times": {"this_property": ["r²SCAN DFPT Γ-point phonons, permittivity and Born charges with their ground state (11 atoms, 108 k-points, further k-points of its own for the field's response): 21 s on 16 vCPUs (Intel Xeon).", "r²SCAN single point with Berry-phase polarisation, 5 runs (11 atoms, 5×5×5 k-mesh): 15 to 48 s each on 4 vCPUs (Intel Xeon), summing to 3.2 min.", "Together these used 18 vCPU-minutes."]}}